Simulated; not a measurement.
{"formula": "BaYCuTeSe2", "space_group": "Cmcm", "property": "Seebeck coefficient against doping and temperature", "of": {"carriers": "holes"}, "method": {"name": "Boltzmann equation at a constant relaxation time, on HSE06's bands with spin–orbit coupling, as our own script fitted them to its levels and r²SCAN's", "program": "The DFT code and BoltzTraP2 26.3.1", "known_error": "In our tests on 16 doped crystals with gaps under 1 eV in r²SCAN, it missed 66 measured coefficients by 20 μV/K in the median, and nine in ten by under 70. Our checks add no k-points between the lines that a note describes, so a value can occasionally be off by several times what they show, above all where many bands cross near an edge, as in a supercell."}, "notes": ["Each mass is that of one parabolic band with as many holes and the same conductivity or Seebeck coefficient.", "The values without an axis are for grains of all orientations side by side.", "While one sign of carrier conducts, the coefficient depends on how the relaxation time changes with energy, and not on its length. The second set of values has scattering in proportion to the density of states, which in doped crystals missed measurements by more, nearly always falling short, and sometimes had the wrong sign.", "The highest power factor is sought among the dopings of 10¹⁷ to 10²¹ per cm³ that give the coefficient the carriers' own sign, and leave the Fermi level within 0.5 eV of the gap.", "Doping only moves the Fermi level in the static crystal's bands, which is crude at 10²¹ per cm³. Phonon drag and polarons are left out, and whether the crystal can be so doped or so heated isn't calculated.", "The remaining notes are on the crystal's structure and ground state.", "r²SCAN+rVV10 puts Cu's and Ag's filled d levels too high, so such a compound's gap is typically 0.6 to 1.1 eV too narrow, and can close."], "values": {"net_doping_per_cm3": [1e+18, 1e+19, 1e+20, 1e+21], "seebeck_coefficient_microvolt_per_K": {"300 K": [412, 223, 85, 28], "600 K": [520, 326, 155, 53], "900 K": [587, 391, 207, 76]}, "seebeck_coefficient_with_scattering_by_density_of_states_microvolt_per_K": {"300 K": [351, 163, 33, 3], "600 K": [446, 251, 85, 8], "900 K": [506, 310, 130, 18]}, "seebeck_coefficient_by_axis_microvolt_per_K": {"a": {"300 K": [411, 221, 83, 25], "600 K": [517, 322, 150, 53], "900 K": [582, 386, 202, 80]}, "b": {"300 K": [403, 213, 63, 33], "600 K": [495, 300, 125, 57], "900 K": [558, 363, 182, 79]}, "c": {"300 K": [417, 228, 93, 31], "600 K": [532, 338, 167, 54], "900 K": [600, 404, 219, 71]}}, "conductivity_over_relaxation_time_1e18_per_ohm_m_s": {"300 K": [0.064, 0.62, 5.0, 30], "600 K": [0.052, 0.52, 4.5, 29], "900 K": [0.044, 0.44, 4.0, 27]}, "conductivity_over_relaxation_time_by_axis_1e18_per_ohm_m_s": {"a": {"300 K": [0.12, 1.1, 9.1, 47], "600 K": [0.095, 0.93, 8.1, 46], "900 K": [0.079, 0.78, 7.1, 45]}, "b": {"300 K": [0.015, 0.14, 0.97, 4.0], "600 K": [0.01, 0.1, 0.78, 3.8], "900 K": [0.0077, 0.075, 0.64, 3.6]}, "c": {"300 K": [0.059, 0.58, 5.0, 38], "600 K": [0.052, 0.51, 4.7, 36], "900 K": [0.046, 0.46, 4.4, 33]}}, "undoped_seebeck_coefficient_microvolt_per_K": {"600 K": 24, "900 K": -43}, "undoped_seebeck_coefficient_with_scattering_by_density_of_states_microvolt_per_K": {"600 K": 27, "900 K": -106}, "undoped_seebeck_coefficient_by_axis_microvolt_per_K": {"a": {"600 K": 29, "900 K": -51}, "b": {"600 K": -620, "900 K": -537}, "c": {"600 K": 308, "900 K": 201}}, "undoped_conductivity_over_relaxation_time_1e18_per_ohm_m_s": {"600 K": 1e-05, "900 K": 0.0013}, "undoped_conductivity_over_relaxation_time_by_axis_1e18_per_ohm_m_s": {"a": {"600 K": 1.8e-05, "900 K": 0.0024}, "b": {"600 K": 3.8e-06, "900 K": 0.0005}, "c": {"600 K": 8.4e-06, "900 K": 0.0011}}, "undoped_carriers_of_each_sign_per_cm3": {"600 K": 99000000000000.0, "900 K": 1.4e+16}, "fermi_level_below_the_valence_band_top_eV": {"300 K": [-0.06, 0.01, 0.12, 0.4], "600 K": [-0.18, -0.06, 0.09, 0.39], "900 K": [-0.33, -0.15, 0.05, 0.37]}, "conductivity_mass_in_electron_masses": {"300 K": [0.44, 0.45, 0.56, 0.95], "600 K": [0.54, 0.55, 0.62, 0.98], "900 K": [0.64, 0.64, 0.7, 1.0]}, "seebeck_mass_in_electron_masses": {"300 K": [0.53, 0.54, 0.65, 0.93], "600 K": [0.62, 0.62, 0.69, 0.9], "900 K": [0.69, 0.69, 0.73, 0.88]}, "highest_power_factor_over_relaxation_time_1e10_W_per_m_K2_s": {"300 K": 3.8, "600 K": 11, "900 K": 19}, "doping_at_that_power_factor_per_cm3": {"300 K": 5e+19, "600 K": 1e+20, "900 K": 3e+20}, "seebeck_coefficient_at_that_power_factor_microvolt_per_K": {"300 K": 119, "600 K": 132, "900 K": 139}, "gap_of_these_bands_eV": 1.32}, "structure": {"cell": {"a": 4.211, "b": 14.361, "c": 11.127}, "sites": [["Ba", "4c", 0, 0.2317, 0.25], ["Y", "4a", 0, 0, 0], ["Cu", "4c", 0, 0.5294, 0.25], ["Te", "4c", 0, 0.9194, 0.25], ["Se", "8f", 0, 0.3729, 0.5679]], "relaxed_in": "r²SCAN+rVV10", "starting_structure": "a calculated one from the Open Quantum Materials Database"}, "ground_state": {"method": "r²SCAN+rVV10", "program": "dft", "energy_above_hull_meV_per_atom": 33, "magnetic_order": "none"}, "notes_on_the_results": {"notes": ["The bands are r²SCAN's, corrected by a fit to HSE06's own levels at 36 k-points. Near the edges the fit misses a point that is left out of it by about 2 meV, on average.", "The bands have a gap of 1.32 eV, against a gap of 0.91 eV in r²SCAN with spin–orbit coupling.", "Within 0.3 eV of their top, the valence bands have maxima at Γ (one valley) and at Γ (one valley, 0.29 eV lower).", "The sums count the calculated bands' states within 1.2 eV of the band edges, with BoltzTraP2's limit on the Fermi function's argument (fd._FD_XMAX) set to 60. For the second set, our script finds the mean squared velocity at each energy in bins of 0.005 meV, on up to eight randomly shifted k-meshes.", "BoltzTraP2 interpolated the bands from 508 k-points that symmetry leaves distinct, and misses further points near the edges by about 1 meV. The crystal's lattice planes lie up to 11.1 Å apart, so each k-point near a band edge was put on a line of 16 across the zone, at right angles to those planes. As a check, the sums were repeated with lines of half as many, and with a Fourier series that is smoother from one line to the next, each time with other random shifts. That changes the given tables of Seebeck coefficients and conductivities by 3% or less, with a coefficient's size taken as at least 86 μV/K and at most 500.", "The undoped values hang on the gap, and the coefficient above all on the assumption that electrons and holes have the same relaxation time. At 600 and 900 K they hold only for a perfect crystal, since a real one's defects can outnumber so few carriers. At 300 K so few carriers cross the gap that they aren't given."]}, "run_times": {"this_property": ["r²SCAN single point, 2 runs (12 atoms): 11 s (24 k-points) and 23 s (108 k-points) on 4 vCPUs (AMD EPYC).", "r²SCAN single point with band energies, 2 runs (12 atoms, 24 k-points): 12 s (bands at 8 k-points) and 27 s (bands at 53 k-points) on 4 vCPUs (AMD EPYC).", "r²SCAN+SOC single point with band energies, 6 runs (12 atoms, 24 k-points): from 7 s (bands at 5 k-points) to 65 s (bands at 72 k-points) on 16 vCPUs, summing to 3.2 min.", "Gaussian-process model of a hybrid's correction to the bands, 3 runs: 1 to 2 s each on 4 vCPUs (AMD EPYC), summing to 4 s.", "HSE06+SOC single point with band energies, 3 runs (12 atoms, 12 k-points, light settings): from 45 s (bands at 9 k-points) to 2.7 min (bands at 12 k-points) on 32 vCPUs, summing to 5.2 min.", "r²SCAN+SOC single point with band energies, 5 runs (12 atoms, 24 k-points): from 64 s (bands at 74 k-points) to 2.3 min (bands at 73 k-points) on 16 vCPUs (Intel Xeon), summing to 9.6 min.", "BoltzTraP2, band interpolation and Boltzmann transport, 3 runs (12 atoms, 6 bands): from 6 s (271 irreducible k-points) to 10 s (508 irreducible k-points) on 4 vCPUs (AMD EPYC), summing to 25 s.", "BoltzTraP2, band interpolation and search for valleys (12 atoms, 6 bands, 148 irreducible k-points): 3 s on 4 vCPUs (AMD EPYC).", "Together these used 6.3 vCPU-hours."]}}